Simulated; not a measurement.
{"formula": "Zr4IrAu", "space_group": "F-43m", "property": "Bader charges", "method": {"name": "r²SCAN, with Bader's analysis of the density", "program": "our DFT code", "known_error": "In our tests on over 100 crystals, our DFT code's and VASP's mean charges of an element differed by 0.01 e in the median, and by about 0.3 e at most, in perchlorates, where our DFT code's match a calculation with all the electrons."}, "notes": ["Sites are numbered by element in the order of the structure's list, and are given only where an element's atoms differ by 0.05 e or more.", "A Bader charge is not an oxidation state: in a salt it's usually smaller, and in an alloy it also counts how the atoms share the space.", "Our own script averages the atoms' charges, and gives any maximum of the density on a bond between two like atoms of a non-metal or metalloid to those atoms.", "Electrons between the atoms, as in an electride, count as an atom's unless the density has a maximum there.", "The values leave out spin–orbit coupling."], "caution": "The crystal's structure or ground state is in some doubt; see the notes after the results.", "values": {"mean_charges_e": {"Zr": 1.18, "Ir": -2.74, "Au": -2.0}, "charges_of_unlike_sites_e": {"Zr1": 1.51, "Zr2": 1.0, "Zr3": 1.15}, "mean_basin_volumes_Å3": {"Zr": 17.3, "Ir": 28.7, "Au": 27.7}}, "structure": {"cell": {"a": 12.619}, "sites": [["Zr", "16e", 0.1139, 0.1139, 0.1139], ["Zr", "24f", 0.3119, 0, 0], ["Zr", "24g", 0.5649, 0.25, 0.25], ["Ir", "16e", 0.8973, 0.8973, 0.8973], ["Au", "16e", 0.3396, 0.3396, 0.3396]], "relaxed_in": "r²SCAN", "starting_structure": "a calculated one from the Alexandria database"}, "ground_state": {"method": "r²SCAN", "program": "our DFT code", "energy_above_hull_meV_per_atom": 31, "magnetic_order": "ferromagnetic"}, "notes_on_the_results": {"notes": ["The remaining notes are on the crystal's structure and ground state.", "DFT often gives a metal weak moments that the real one lacks, so this one's may not be real."]}, "run_times": {"this_property": ["Our DFT code, r²SCAN single point with Bader charges (24 atoms, 6×6×6 k-mesh, spin-polarised): 79 s on 16 vCPUs (Intel Xeon)."]}}